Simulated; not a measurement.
{"formula": "Mn3Ge", "space_group": "P6_3/mmc", "property": "phonon spectrum", "method": {"name": "harmonic phonons by finite displacements in r²SCAN", "program": "The DFT code for the forces and phonopy 4.13 for the interpolation, with our own scripts for the force constants and sums", "known_error": "In our tests on crystals that r²SCAN makes magnetic metals, the highest optical frequency at Γ, without any longitudinal shift, was typically 4% from the measured one and at worst 19% (12 crystals), but it gave a stable ferromagnet (hcp Co) a large imaginary mode in two programs."}, "notes": ["The force constants are from frozen waves at 9 distinct wavevectors, on a superlattice that is at least 10 Å across.", "Its magnetic state has less symmetry than its space group, as has any distortion that comes with it, which can split modes, and where it makes two kinds of one named point, the softer is listed.", "The electrons are smeared by 0.15 eV, which weakens any anomaly that comes from the Fermi surface.", "The sums over the modes are given whether or not the crystal survives to each temperature, and leave out anharmonicity, thermal expansion, the electrons' part and the spins' part.", "The forces are those of its calculated ferrimagnetic order at 0 K.", "The k-points can move a metal's low modes far: in our tests a denser mesh raised one by half in one metal, and made a large imaginary one real in another.", "An instability that the Fermi surface causes between the calculated wavevectors could be missed, as could a weak one to a uniform strain.", "The Debye temperature is that of a Debye spectrum with the same mean frequency, and can lie far from the usual one, which rests on the sound waves.", "The dispersion's lines are in the reciprocal axes of the conventional cell, and run from Γ up to the wave that doubles the primitive cell. A point with * is interpolated, which is least sure for the lowest branches, and can make a real mode imaginary. The moments make some equivalent directions unlike. Each line is only one of those, and its indices don't say which.", "The remaining notes are on the crystal's structure and ground state.", "A real form can lie above another if it is made at high pressure or temperature. DFT can also misrank two forms, as r²SCAN puts rutile above anatase, and hcp Co above bcc.", "r²SCAN can give a metal moments that are too large, or that the real one lacks, and can choose the wrong order.", "r²SCAN's large moments on Mn made several metals' volumes over 5% too large in our tests."], "caution": "The crystal's structure or ground state is in some doubt; see the notes after the results.", "values": {"has_imaginary_modes": false, "highest_frequency_cm-1": 272, "optical_frequencies_at_gamma_cm-1": [82, 118, 119, 144, 149, 152, 155, 164, 173, 178, 189, 197, 210, 215, 230, 232, 241, 246, 251, 253, 259], "frequencies_at_zone_boundary_cm-1": {"M": [68, 80, 93, 93, 129, 132, 135, 147, 147, 152, 170, 171, 181, 183, 184, 191, 201, 222, 230, 239, 239, 242, 245, 245], "A": [78, 78, 87, 87, 137, 137, 142, 142, 158, 158, 159, 159, 168, 168, 186, 186, 187, 187, 251, 251, 256, 256, 269, 269], "L": [102, 102, 122, 122, 128, 128, 143, 143, 151, 151, 166, 166, 181, 181, 195, 195, 210, 210, 222, 222, 251, 251, 255, 255]}, "dispersion_cm-1": {"(ζ, 0, 0)": {"ζ = 0": [0, 0, 0, 82, 118, 119, 144, 149, 152, 155, 164, 173, 178, 189, 197, 211, 215, 230, 232, 241, 246, 251, 253, 259], "ζ = 1/8*": [22, 23, 41, 86, 117, 125, 139, 148, 151, 154, 162, 175, 177, 189, 197, 208, 214, 229, 229, 239, 245, 250, 252, 258], "ζ = 1/4*": [43, 44, 79, 92, 117, 125, 141, 148, 149, 151, 160, 174, 179, 190, 192, 196, 223, 226, 226, 231, 244, 248, 248, 255], "ζ = 3/8*": [60, 64, 94, 108, 112, 121, 141, 149, 151, 158, 165, 171, 173, 184, 189, 191, 216, 223, 227, 232, 243, 243, 246, 250], "ζ = 1/2": [68, 80, 93, 93, 129, 132, 135, 147, 147, 152, 170, 171, 181, 183, 184, 191, 201, 222, 230, 239, 239, 242, 245, 245]}, "(ζ, ζ, 0)": {"ζ = 0": [0, 0, 0, 82, 118, 119, 144, 149, 152, 155, 164, 173, 178, 189, 197, 211, 215, 230, 232, 241, 246, 251, 253, 259], "ζ = 1/6*": [52, 60, 86, 108, 123, 127, 137, 142, 147, 154, 168, 169, 175, 194, 195, 201, 218, 221, 230, 231, 235, 240, 249, 254], "ζ = 1/4*": [76, 87, 114, 114, 123, 127, 129, 138, 151, 163, 171, 172, 177, 187, 191, 201, 213, 216, 225, 227, 229, 234, 245, 249], "ζ = 1/3*": [92, 108, 110, 114, 118, 120, 143, 144, 150, 163, 171, 179, 187, 189, 193, 193, 206, 213, 215, 217, 233, 238, 240, 246], "ζ = 1/2": [89, 93, 102, 106, 142, 142, 142, 147, 154, 161, 168, 173, 185, 185, 194, 201, 210, 215, 216, 221, 223, 231, 244, 249]}, "(0, 0, ζ)": {"ζ = 0": [0, 0, 0, 82, 118, 119, 144, 149, 152, 155, 164, 173, 178, 189, 197, 211, 215, 230, 232, 241, 246, 251, 253, 259], "ζ = 1/8*": [24, 25, 48, 84, 118, 118, 144, 148, 151, 152, 162, 173, 174, 184, 196, 201, 220, 222, 237, 246, 247, 253, 255, 259], "ζ = 1/4": [47, 47, 87, 94, 115, 121, 143, 146, 150, 152, 156, 166, 173, 174, 186, 192, 208, 230, 243, 249, 250, 252, 257, 268], "ζ = 3/8*": [64, 68, 86, 102, 128, 138, 141, 145, 148, 154, 154, 161, 167, 171, 176, 186, 195, 218, 242, 254, 254, 258, 261, 272], "ζ = 1/2": [78, 78, 87, 87, 137, 137, 142, 142, 158, 158, 159, 159, 168, 168, 186, 186, 187, 187, 251, 251, 256, 256, 269, 269]}}, "density_of_states": {"bin_width_cm-1": 20, "percent_of_modes": [0, 0, 1, 2, 4, 7, 12, 16, 13, 11, 9, 10, 14, 1]}, "mean_frequency_cm-1": 174, "mean_frequency_by_element_cm-1": {"Mn": 178, "Ge": 165}, "debye_temperature_of_the_mean_frequency_K": 335, "widest_gap_cm-1": 0, "zero_point_energy_meV_per_atom": 32.4, "vibrational_free_energy_meV_per_atom": {"50 K": 32, "100 K": 29, "200 K": 13, "298 K": -15, "600 K": -142, "1000 K": -370}, "vibrational_entropy_J_per_K_mol_atoms": {"50 K": 2.0, "100 K": 9.1, "200 K": 22.2, "298 K": 31.3, "600 K": 48.2, "1000 K": 60.8}, "isochoric_heat_capacity_J_per_K_mol_atoms": {"50 K": 5.5, "100 K": 15.2, "200 K": 21.7, "298 K": 23.4, "600 K": 24.6, "1000 K": 24.8}, "isochoric_specific_heat_at_298_K_J_per_g_K": 0.395, "mean_on_site_force_constant_N_per_m": {"Mn": 111, "Ge": 125}, "rms_displacement_along_one_axis_at_298_K_Å": {"Mn": 0.082, "Ge": 0.075}, "rms_displacement_along_one_axis_at_0_K_Å": {"Mn": 0.044, "Ge": 0.04}, "rms_displacement_by_axis_at_298_K_Å": {"Mn": {"c": 0.078, "perpendicular to c": 0.083}, "Ge": {"c": 0.074, "perpendicular to c": 0.076}}}, "structure": {"cell": {"a": 5.35, "c": 4.41}, "sites": [["Mn", "6h", 0.8339, 0.6678, 0.25], ["Ge", "2c", "1/3", "2/3", 0.25]], "relaxed_in": "r²SCAN", "starting_structure": "a calculated one from the Materials Project"}, "ground_state": {"method": "r²SCAN", "program": "dft", "energy_above_hull_meV_per_atom": 36, "magnetic_order": "ferrimagnetic"}, "notes_on_the_results": {"notes": ["The zone's boundary is listed only where a wave doubles the cell. The softest mode there has 81% of its kinetic energy on Mn and 19% on Ge, and moves the atoms mostly perpendicular to c. Mn moves furthest.", "The spectrum has no gap wider than 6 cm⁻¹.", "The remaining notes are on the crystal's structure and ground state.", "Another structure of this formula, one from our own calculations in space group I4/mmm, lies 29 meV per atom below the crystal.", "A non-collinear magnetic order, of which none was calculated, is likely to be lower.", "In its magnetic order, a distortion strains the crystal by up to 0.6% and shifts atoms by up to 0.06 Å, which is averaged out in the structure that is given."]}, "run_times": {"this_property": ["r²SCAN single point, 49 runs (spin-polarised): from 19 s (8 atoms, 960 k-points) to 6.8 min (16 atoms, 480 k-points) on 16 vCPUs, summing to 2.6 h.", "phonopy, phonon spectrum and thermal properties from given force constants (8 atoms): 2 s on 4 vCPUs (AMD EPYC).", "phonopy, phonon density of states from given force constants (8 atoms): 2 s on 4 vCPUs (AMD EPYC).", "phonopy, phonon dispersion from given force constants (8 atoms): 2 s on 4 vCPUs (AMD EPYC).", "Together these used 41 vCPU-hours."]}}